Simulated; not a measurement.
{"formula": "KAc2US6", "space_group": "R3", "property": "magnetic ground state among collinear orders", "method": {"name": "r²SCAN+rVV10", "program": "dft", "known_error": "On compounds of Ce, Yb and the actinides in our tests, it told rightly whether a magnet has a net moment or is an antiferromagnet in 29 of 41, and gave moments to 30 of 43 that have no magnetic order."}, "notes": ["The moments are spins alone, and a site's is that within a sphere whose radius is about 0.4 of its atom's shortest bond.", "A label such as S1 counts that element's sites, in the structure's order.", "The values with spin–orbit coupling rest on a further run, with no atom moved and the spins started along c. All the others leave it out. A small change in an actinide's spin doesn't show that the coupling matters little.", "A partly filled 5f shell has several states in r²SCAN, and a calculation can end in one that is up to 0.1 eV per atom above the lowest, with another gap and another ranking of the magnetic orders.", "The moments on uranium are the spins alone, without the orbital moment, which opposes the spin and is usually as large or larger. The real moments on uranium, and their order, may be quite different, or they may vanish.", "r²SCAN puts the filled 5f levels of uranium too high and the empty ones too low, so the real gap may be much wider than r²SCAN's.", "With spin–orbit coupling a gap in r²SCAN+rVV10 is usually too narrow, so it needn't be nearer the real one than the gap without."], "caution": "Some of these results are doubtful; see the notes after them.", "values": {"magnetic_order": "ferromagnetic", "kind_of_order_is_decided_in_this_method": false, "net_moment_μB_per_formula_unit": 1.0, "magnetisation_T": 0.039, "site_moments_μB": {"U": 1.19, "S1": -0.04, "S2": -0.05}, "with_spin_orbit": {"sizes_of_spin_moments_μB": {"U": 1.08}, "net_spin_moment_μB_per_formula_unit": 0.93}, "without_it_on_the_same_k_points": {"sizes_of_spin_moments_μB": {"U": 1.19}, "net_spin_moment_μB_per_formula_unit": 1.0}, "list_of_orders": [{"order": "spins opposed in none of the U–U pairs at 7.43 Å and all at 7.62 Å", "energy_meV_per_magnetic_atom": -0.3}, {"order": "spins opposed in 2/3 of the U–U pairs at 7.43 Å and 2/3 at 7.62 Å", "energy_meV_per_magnetic_atom": -0.2}, {"order": "spins opposed in 2/3 of the U–U pairs at 7.43 Å and 1/3 at 7.62 Å", "energy_meV_per_magnetic_atom": -0.2}, {"order": "parallel spins", "energy_meV_per_magnetic_atom": 0}]}, "structure": {"cell": {"a": 7.425, "c": 18.901}, "sites": [["K", "3a", 0, 0, 0], ["Ac", "3a", 0, 0, 0.214], ["Ac", "3a", 0, 0, 0.7282], ["U", "3a", 0, 0, 0.5191], ["S", "9b", 0.0498, 0.3428, 0.1143], ["S", "9b", 0.0681, 0.6766, 0.2745]], "relaxed_in": "r²SCAN+rVV10", "starting_structure": "a calculated one from the Alexandria database"}, "ground_state": {"method": "r²SCAN+rVV10", "program": "dft", "energy_above_hull_meV_per_atom": 111}, "notes_on_the_results": {"notes": ["By their coarse meshes of k-points, the list's energies can be several meV off.", "The magnetic order is undecided, since the lowest states are too close to rank with confidence. One of them has opposed spins and no net moment, and the values are for another. The spins lie 7.4 Å or more apart and hardly couple, so they would be paramagnetic at all but the lowest temperatures.", "No state is clearly lower than this one, of those found from five collinear starts. The list's distances and energies, per U, are from rougher runs with fewer k-points, on the structure relaxed from parallel spins. With the full k-points, and relaxed only where that promised a gain, the best other state lies 0.2 meV per U lower. That is so slight that parallel spins are shown by convention. The list leaves out the state without moments, which lies at +655."]}}